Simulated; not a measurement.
{"formula": "RbTl2Ga3F12", "space_group": "R-3m", "property": "spin–orbit splittings at the band edges", "method": {"name": "r²SCAN with spin–orbit coupling", "program": "dft", "known_error": "In our tests on 11 semiconductors with no atom heavier than tellurium, r²SCAN's split-off energies were typically 5% under the measured ones (in Carrier and Wei, arXiv:cond-mat/0403409), while its gaps are usually too narrow, and its spin splittings have had only one test against measurement (Sakano et al., arXiv:1205.3005)."}, "notes": ["The bands, and so the gap, were made self-consistent with spin–orbit coupling, with no atom moved.", "The crystal has an inversion, which with time reversal keeps every level twofold, so no band's spins are split.", "Coordinates of k are in the reciprocal axes of the conventional cell.", "The remaining notes are on the crystal's structure and ground state.", "Without spin–orbit coupling, the gap in r²SCAN of a halide of Tl or Pb is typically about 10% too narrow.", "With spin–orbit coupling a gap in r²SCAN is usually too narrow, so it needn't be nearer the real one than the gap without."], "values": {"r²SCAN_gap_without_the_coupling_eV": 5.63, "r²SCAN_gap_with_the_coupling_eV": 5.52, "valence_top_at": "near k = (0.33, 0.33, 0)", "conduction_bottom_at": "zone-boundary point k = (0, 0, 1.5)", "valence_spin_splitting_meV": 0, "valence_spin_splitting_coefficient_α_eV_Å": 0, "conduction_spin_splitting_meV": 0, "conduction_spin_splitting_coefficient_α_eV_Å": 0}, "structure": {"cell": {"a": 7.349, "c": 18.001}, "sites": [["Rb", "3a", 0, 0, 0], ["Tl", "6c", 0, 0, 0.3718], ["Ga", "9d", 0.5, 0, 0.5], ["F", "18h", 0.1247, 0.8753, 0.1487], ["F", "18h", 0.1377, 0.8623, 0.7337]], "relaxed_in": "r²SCAN", "starting_structure": "a calculated one from the Alexandria database"}, "ground_state": {"method": "r²SCAN", "program": "dft", "energy_above_hull_meV_per_atom": 7, "magnetic_order": "none"}, "notes_on_the_results": {"notes": ["Without the coupling, neither edge is a threefold level that lies clear of the other bands, so no split-off energy is given."]}, "run_times": {"this_property": ["r²SCAN+SOC single point with band energies (18 atoms, 3×3×3 k-mesh, with a search for the band edges over many further k-points): 7 s on 16 vCPUs (Intel Xeon)."]}}